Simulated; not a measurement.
{"material": "NbN on AlAs(001)", "family": "semiconductors under one contact", "design": {"semiconductor": "AlAs", "face": "(001)", "contact": "NbN"}, "name": "NbN on AlAs(001)", "semiconductor": "AlAs", "semiconductor_face": "(001)", "contact": "NbN", "contact_structure": "rock salt", "contact_space_group": "Fm-3m", "spin": "none, so any magnetic order is left out", "terminating_element": null, "segregated_element": null, "method": "Periodic cells of alternating semiconductor and contact, each with two interfaces and its own orientation of the contact, which takes the strain. The learned potential PET-MAD chose each cell's endings and arrangement. Our DFT code then relaxed all but the semiconductor's middle in r²SCAN (PAW, 480 eV). A barrier joins r²SCAN's Fermi level to the bulk's HSE06 band edges through the electrostatic potential in that middle, with spin–orbit coupling in the valence edge. It and the interface energy are means of the cell's two interfaces. The interface energy is against the bulk semiconductor and a bulk supercell of the strained contact that is free to distort, at the chemical potentials given, which are in the middle of any range that is left free, and against the pure element for any added atoms. That supercell has the area in which the cell was searched, and is at least 8 Å thick. The interface energy with no reservoir has each cell at the potentials that favour it least, of those that the two crystals allow. A relaxation has settled once its forces are under 0.12 eV/Å and the next step promises under 0.03 eV, or once they are under 0.35 eV/Å and two steps have gained under 0.03 eV.", "check_against_measurements": {"summary": "The calculated electron barriers were compared with 84 published values, for cleanly laid metals and a few silicides on 16 semiconductors, and their difference between two semiconductors under one contact was 0.42 eV off (root mean square), or 0.38 eV without two partly finished cases. Diamond, SiC, GaN and ZnO were then set aside, as their barriers had been 0.6 to 1.2 eV off in separate checks of changing the contact, and on the other eleven it was 0.30 eV off, against 0.58 eV for predicting none, with barriers that were 0.16 eV too low on average, and nearly 0.4 eV on ZnS, ZnTe and CdTe. The difference between two contacts on one III–V crystal was worse than predicting none, and so was that between two nitrides or other such compounds on Si or Ge. On Ge, counting a later comparison, six of the seven contacts that were calculated under 0.35 eV measure 0.49 to 0.60. The ordered alloys, InAs, GaSb, AlSb, AlP, BP, BAs, BeTe, CdSe, the polar faces of CdS, compound contacts on any of these but Si and Ge, hole barriers, interface energies and the effect of changing the face are unchecked.", "properties": {"electron barrier": {"bar": "missed, with an error in a change of 0.42 eV, against a bar of 0.40 and 1.50 for predicting no change, once two partly finished cases are counted", "least_change_taken_as_resolved": "0.45 eV"}}, "failed": {"a barrier's change between two contacts on one III–V crystal": "an error in a change of 0.22 eV, against a bar of 0.40 and 0.17 for predicting no change", "a barrier's change between two nitrides or other such compounds on Si or Ge": "an error in a change of 0.36 eV, against a bar of 0.40 and 0.26 for predicting no change"}}, "notes": ["arsenic's chemical potential is against its layers as r²SCAN relaxed them, which lie much further apart than in grey arsenic", "every interface is clean and at 0 K; the search lets the outer 3 to 4 Å of each crystal mix, which for a reactive metal can take up most or all of the contact, as that may be only 11 Å thick", "the search is short and can miss the lowest arrangement, and the barriers have no image lowering or band bending", "the k-mesh is shifted to leave out the zone's centre, so states at a band's very edge aren't sampled; a negative barrier means that the Fermi level lies in the band, and its size is rough", "VASP supplied the band edges' small steps from the k-mesh to the true extrema, and the spin–orbit shift"], "electron_barrier_eV": 0.97, "hole_barrier_eV": 1.03, "hse06_band_gap_eV": 1.99, "interface_energy_J_per_m2": 0.75, "interface_energy_with_no_reservoir_J_per_m2": 2.14, "values_are": "means over the cells", "cells_without_a_result": 0, "barrier_standard_error_eV": 0.1, "barrier_standard_error_is": "from the 0.14 eV by which such a contact's cells usually scatter", "chemical_potentials_against_the_elements_eV": {"Al": -0.63, "As": -0.63, "Nb": -1.11, "N": -1.11}, "cells": [{"contact_face": "(111)", "contact_strains_percent": [1.2, -5.5], "area_angstrom2": 96.7, "formula": "Al55As48N72Nb61", "electron_barrier_eV": 1.03, "hole_barrier_eV": 0.96, "interface_energy_J_per_m2": 0.75, "rough_electron_barriers_at_the_semiconductors_upper_and_lower_faces_from_the_field_in_its_middle_eV": [0.89, 1.17], "k_mesh": [4, 4, 1], "largest_force_eV_per_angstrom": 0.077, "relaxation_settled": true, "thickest_mixed_layer_angstrom": 0.1, "contact_atoms": 133, "contact_atoms_over_3.6_angstrom_from_the_semiconductors": 78, "structure_from_the_learned_potential": {"lattice_angstrom": [[4.014, 8.028, 0.0], [-8.028, 8.028, 0.0], [-0.838, -2.939, 38.648]], "species": ["N", "N", "N", "N", "N", "N", "N", "N", "N", "N", "N", "N", "Nb", "Nb", "Nb", "Nb", "Nb", "Nb", "Nb", "Nb", "Nb", "Nb", "Nb", "Nb", "N", "N", "N", "N", "N", "N", "N", "N", "N", "N", "N", "N", "Al", "Al", "Al", "Al", "Al", "Al", "Al", "As", "As", "As", "As", "As", "As", "Al", "Al", "Al", "Al", "Al", "Al", "As", "As", "As", "As", "As", "As", "Al", "Al", "Al", "Al", "Al", "Al", "As", "As", "As", "As", "As", "As", "Al", "Al", "Al", "Al", "Al", "Al", "As", "As", "As", "As", "As", "As", "Al", "Al", "Al", "Al", "Al", "Al", "As", "As", "As", "As", "As", "As", "Al", "Al", "Al", "Al", "Al", "Al", "As", "As", "As", "As", "As", "As", "Al", "Al", "Al", "Al", "Al", "Al", "As", "As", "As", "As", "As", "As", "Al", "Al", "Al", "Al", "Al", "Al", "As", "As", "As", "As", "As", "As", "Al", "Al", "Al", "Al", "Al", "Nb", "Al", "N", "N", "N", "N", "N", "N", "N", "N", "N", "N", "N", "N", "Nb", "Nb", "Nb", "Nb", "Nb", "Nb", "Nb", "Nb", "Nb", "Nb", "Nb", "Nb", "N", "N", "N", "N", "N", "N", "N", "N", "N", "N", "N", "N", "Nb", "Nb", "Nb", "Nb", "Nb", "Nb", "Nb", "Nb", "Nb", "Nb", "Nb", "Nb", "N", "N", "N", "N", "N", "N", "N", "N", "N", "N", "N", "N", "Nb", "Nb", "Nb", "Nb", "Nb", "Nb", "Nb", "Nb", "Nb", "Nb", "Nb", "Nb", "N", "N", "N", "N", "N", "N", "N", "N", "N", "N", "N", "N", "Nb", "Nb", "Nb", "Nb", "Nb", "Nb", "Nb", "Nb", "Nb", "Nb", "Nb", "Nb"], "cartesian_positions_angstrom": [[-1.524, 2.443, -17.004], [-2.014, 7.776, -16.809], [-2.267, 13.187, -16.933], [1.166, 7.731, -16.883], [-0.11, 5.142, -16.83], [-0.603, 10.658, -16.824], [-4.84, 7.778, -16.87], [-4.036, 15.86, -16.758], [-3.515, 10.434, -16.84], [-6.697, 10.595, -16.766], [-3.345, 5.231, -16.73], [-5.251, 13.218, -16.647], [-0.459, 8.742, -15.728], [-6.46, 8.726, -15.6], [-2.975, 3.401, -15.581], [-0.274, 3.395, -15.495], [-1.672, 6.026, -15.533], [2.424, 8.894, -15.5], [-3.334, 8.796, -15.42], [-2.24, 11.574, -15.48], [-5.018, 6.119, -15.46], [-3.669, 14.121, -15.416], [1.25, 5.99, -15.282], [-5.092, 11.312, -15.477], [0.01, 1.537, -14.482], [-0.273, 7.07, -14.433], [-1.915, 9.734, -14.397], [-4.932, 9.506, -14.397], [-3.401, 6.971, -14.288], [0.909, 9.608, -14.309], [1.254, 4.286, -14.249], [-0.572, 12.273, -14.248], [-3.719, 12.315, -14.224], [2.517, 7.223, -14.088], [-1.681, 4.395, -14.0], [-6.362, 7.215, -14.016], [-0.531, 10.548, -13.415], [-3.269, 5.252, -13.3], [-4.722, 7.959, -13.118], [-3.964, 16.049, -13.15], [0.769, 7.893, -13.082], [-0.08, 4.13, -12.818], [-4.028, 12.127, -12.449], [-0.008, 1.981, -11.496], [-4.063, 9.924, -11.436], [0.099, 6.087, -11.376], [-4.051, 6.233, -11.274], [-4.028, 14.219, -11.289], [-0.003, 9.774, -11.278], [-6.065, 10.034, -9.997], [-1.952, 2.029, -9.994], [-1.956, 6.148, -9.983], [-2.064, 9.93, -9.958], [-2.034, 14.005, -9.89], [2.01, 6.018, -9.87], [-1.996, 4.064, -8.602], [-6.031, 8.034, -8.526], [-2.012, 11.97, -8.54], [2.013, 8.068, -8.507], [-6.021, 12.007, -8.514], [-2.01, 8.028, -8.436], [-3.995, 4.011, -7.143], [-0.015, 4.021, -7.119], [-4.013, 12.02, -7.097], [0.001, 0.008, -7.091], [-4.044, 8.018, -7.08], [0.023, 8.051, -7.073], [-0.003, 2.02, -5.678], [0.002, 6.022, -5.68], [0.007, 10.059, -5.673], [-4.019, 6.0, -5.684], [-4.014, 10.025, -5.665], [-4.013, 14.041, -5.684], [-2.007, 14.048, -4.257], [-6.021, 10.034, -4.257], [2.007, 6.021, -4.257], [-2.007, 2.007, -4.257], [-2.007, 6.021, -4.257], [-2.007, 10.034, -4.257], [-6.021, 8.028, -2.838], [2.007, 4.014, -2.838], [2.007, 8.028, -2.838], [-2.007, 4.014, -2.838], [-2.007, 8.028, -2.838], [-2.007, 12.041, -2.838], [-4.014, 4.014, -1.419], [-4.014, 8.028, -1.419], [-4.014, 12.041, -1.419], [0.0, 0.0, -1.419], [0.0, 4.014, -1.419], [0.0, 8.028, -1.419], [-4.014, 6.021, 0.0], [-4.014, 10.034, 0.0], [-4.014, 14.048, 0.0], [0.0, 2.007, 0.0], [0.0, 6.021, 0.0], [0.0, 10.034, 0.0], [2.007, 10.034, 1.419], [-2.007, 6.021, 1.419], [-2.007, 10.034, 1.419], [-6.021, 6.021, 1.419], [-6.021, 10.034, 1.419], [2.007, 6.021, 1.419], [-2.007, 4.014, 2.838], [-2.007, 8.028, 2.838], [-2.007, 12.041, 2.838], [-6.021, 8.028, 2.838], [2.007, 4.014, 2.838], [2.007, 8.028, 2.838], [0.0, 0.0, 4.257], [0.0, 4.014, 4.257], [0.0, 8.028, 4.257], [-4.014, 4.014, 4.257], [-4.014, 8.028, 4.257], [-4.014, 12.041, 4.257], [0.0, 2.014, 5.712], [0.069, 6.034, 5.664], [-0.083, 10.038, 5.677], [-3.977, 5.994, 5.67], [-4.057, 10.032, 5.722], [-3.971, 14.05, 5.671], [-2.074, 2.1, 7.029], [-1.934, 6.025, 7.042], [2.074, 6.075, 7.09], [-1.968, 13.921, 7.082], [-2.065, 9.942, 7.164], [-6.042, 10.093, 7.202], [1.98, 8.148, 8.489], [-6.012, 7.899, 8.487], [-2.25, 7.891, 8.558], [-1.85, 4.075, 8.538], [2.007, 4.166, 8.589], [-1.966, 11.94, 8.588], [-0.139, 8.03, 9.682], [-3.887, 4.198, 9.932], [-3.993, 12.171, 10.048], [-4.335, 7.424, 10.327], [0.277, 4.667, 10.381], [-1.24, 1.979, 10.371], [-3.387, 15.377, 10.405], [-4.258, 5.641, 11.169], [-3.462, 13.64, 11.229], [0.3, 2.94, 11.296], [-2.824, 2.921, 11.22], [3.14, 8.158, 11.396], [-4.587, 10.987, 11.426], [-1.177, 5.497, 11.422], [-0.043, 8.212, 11.499], [1.585, 5.513, 11.532], [-5.984, 8.112, 11.514], [-3.093, 8.209, 11.53], [-1.675, 10.929, 11.648], [-1.61, 9.174, 12.427], [-4.635, 9.263, 12.642], [3.061, 6.385, 12.581], [-2.728, 6.304, 12.559], [1.52, 9.226, 12.575], [1.831, 3.653, 12.613], [-5.904, 6.331, 12.711], [-0.084, 11.818, 12.64], [0.54, 1.206, 12.625], [-1.306, 3.752, 12.686], [0.12, 6.452, 12.771], [-3.198, 11.88, 12.757], [-0.097, 10.027, 13.96], [-3.446, 15.426, 13.962], [-4.864, 12.773, 13.998], [-3.048, 9.985, 13.908], [-4.384, 7.317, 13.841], [-1.494, 7.457, 13.973], [0.272, 4.583, 13.974], [1.651, 7.466, 13.888], [-0.998, 1.945, 13.964], [-2.751, 4.752, 14.088], [-6.123, 10.045, 14.122], [-1.587, 12.616, 14.012], [-1.171, 5.661, 15.216], [0.289, 2.913, 15.377], [-5.872, 8.172, 15.232], [-4.381, 5.712, 15.333], [-2.528, 2.901, 15.191], [2.965, 8.287, 15.356], [-3.19, 13.579, 15.177], [-1.729, 10.945, 15.32], [0.114, 8.18, 15.23], [1.624, 5.734, 15.245], [-4.536, 10.993, 15.184], [-3.087, 8.281, 15.296], [0.122, 6.566, 16.732], [-6.143, 11.902, 16.461], [-4.609, 9.306, 16.632], [-2.753, 6.475, 16.533], [-1.248, 3.934, 16.645], [-7.436, 9.1, 16.522], [-5.94, 6.564, 16.694], [-0.119, 11.83, 16.468], [1.402, 9.28, 16.65], [-4.777, 14.455, 16.502], [-3.229, 11.922, 16.69], [-1.45, 9.13, 16.476], [-2.859, 4.805, 17.954], [-0.965, 2.051, 17.821], [-7.551, 7.48, 17.951], [-1.613, 12.778, 17.846], [-0.192, 10.188, 17.952], [1.737, 7.454, 17.839], [-4.865, 12.818, 17.979], [-2.974, 10.045, 17.858], [-1.506, 7.546, 17.953], [0.371, 4.703, 17.874], [-6.204, 10.231, 17.93], [-4.304, 7.456, 17.816], [-1.258, 5.665, 19.114], [0.276, 3.086, 19.302], [-5.938, 8.356, 19.101], [-4.372, 5.801, 19.302], [-2.558, 2.968, 19.098], [3.024, 8.456, 19.329], [-3.227, 13.683, 19.118], [-1.753, 11.154, 19.27], [0.133, 8.344, 19.156], [1.638, 5.768, 19.288], [-4.566, 10.963, 19.149], [-3.041, 8.413, 19.347], [-0.117, 11.922, 20.441], [1.426, 9.399, 20.618], [-4.761, 14.594, 20.485], [-3.307, 12.071, 20.592], [-1.402, 9.34, 20.438], [0.046, 6.643, 20.58], [-6.12, 11.92, 20.488], [-4.665, 9.302, 20.63], [-2.751, 6.575, 20.529], [-1.284, 4.002, 20.591], [-7.407, 9.325, 20.522], [-5.974, 6.693, 20.61]]}, "structure_relaxed_in_r2scan": {"lattice_angstrom": [[4.014, 8.028, 0.0], [-8.028, 8.028, 0.0], [-0.848, -2.917, 38.595]], "species": ["N", "N", "N", "N", "N", "N", "N", "N", "N", "N", "N", "N", "Nb", "Nb", "Nb", "Nb", "Nb", "Nb", "Nb", "Nb", "Nb", "Nb", "Nb", "Nb", "N", "N", "N", "N", "N", "N", "N", "N", "N", "N", "N", "N", "Al", "Al", "Al", "Al", "Al", "Al", "Al", "As", "As", "As", "As", "As", "As", "Al", "Al", "Al", "Al", "Al", "Al", "As", "As", "As", "As", "As", "As", "Al", "Al", "Al", "Al", "Al", "Al", "As", "As", "As", "As", "As", "As", "Al", "Al", "Al", "Al", "Al", "Al", "As", "As", "As", "As", "As", "As", "Al", "Al", "Al", "Al", "Al", "Al", "As", "As", "As", "As", "As", "As", "Al", "Al", "Al", "Al", "Al", "Al", "As", "As", "As", "As", "As", "As", "Al", "Al", "Al", "Al", "Al", "Al", "As", "As", "As", "As", "As", "As", "Al", "Al", "Al", "Al", "Al", "Al", "As", "As", "As", "As", "As", "As", "Al", "Al", "Al", "Al", "Al", "Nb", "Al", "N", "N", "N", "N", "N", "N", "N", "N", "N", "N", "N", "N", "Nb", "Nb", "Nb", "Nb", "Nb", "Nb", "Nb", "Nb", "Nb", "Nb", "Nb", "Nb", "N", "N", "N", "N", "N", "N", "N", "N", "N", "N", "N", "N", "Nb", "Nb", "Nb", "Nb", "Nb", "Nb", "Nb", "Nb", "Nb", "Nb", "Nb", "Nb", "N", "N", "N", "N", "N", "N", "N", "N", "N", "N", "N", "N", "Nb", "Nb", "Nb", "Nb", "Nb", "Nb", "Nb", "Nb", "Nb", "Nb", "Nb", "Nb", "N", "N", "N", "N", "N", "N", "N", "N", "N", "N", "N", "N", "Nb", "Nb", "Nb", "Nb", "Nb", "Nb", "Nb", "Nb", "Nb", "Nb", "Nb", "Nb"], "cartesian_positions_angstrom": [[-1.506, 2.44, -17.01], [-2.037, 7.895, -16.854], [-2.249, 13.2, -16.929], [1.196, 7.754, -16.877], [-0.106, 5.181, -16.756], [-0.573, 10.618, -16.733], [-4.871, 7.76, -16.814], [-3.993, 15.852, -16.674], [-3.496, 10.445, -16.81], [-6.73, 10.632, -16.812], [-3.339, 5.211, -16.689], [-5.252, 13.269, -16.617], [-0.426, 8.694, -15.764], [-6.442, 8.84, -15.596], [-2.925, 3.385, -15.526], [-0.304, 3.4, -15.492], [-1.715, 6.128, -15.586], [2.455, 8.943, -15.547], [-3.309, 8.832, -15.379], [-2.19, 11.634, -15.468], [-5.031, 6.088, -15.418], [-3.624, 14.082, -15.326], [1.418, 5.972, -15.203], [-5.124, 11.29, -15.553], [0.019, 1.545, -14.436], [-0.212, 7.033, -14.468], [-1.887, 9.701, -14.377], [-4.901, 9.465, -14.365], [-3.373, 6.978, -14.269], [0.918, 9.583, -14.279], [1.272, 4.294, -14.21], [-0.542, 12.262, -14.192], [-3.733, 12.275, -14.24], [2.548, 7.224, -14.042], [-1.654, 4.407, -14.021], [-6.338, 7.209, -14.006], [-0.527, 10.522, -13.391], [-3.231, 5.27, -13.294], [-4.681, 7.961, -13.088], [-3.948, 16.073, -13.126], [0.775, 7.896, -13.099], [-0.073, 4.146, -12.82], [-4.081, 12.084, -12.47], [-0.01, 2.005, -11.482], [-4.086, 9.912, -11.409], [0.118, 6.099, -11.383], [-4.026, 6.224, -11.262], [-4.013, 14.186, -11.312], [-0.016, 9.749, -11.252], [-6.075, 10.036, -9.958], [-1.956, 2.033, -9.978], [-1.934, 6.156, -9.972], [-2.075, 9.93, -9.933], [-2.027, 13.987, -9.899], [2.03, 6.02, -9.872], [-1.995, 4.073, -8.597], [-6.032, 8.015, -8.525], [-2.017, 11.971, -8.53], [2.014, 8.067, -8.505], [-6.02, 12.02, -8.498], [-2.01, 8.027, -8.423], [-3.996, 4.011, -7.141], [-0.018, 4.024, -7.114], [-4.012, 12.018, -7.089], [0.001, 0.003, -7.091], [-4.046, 8.012, -7.076], [0.025, 8.052, -7.069], [-0.003, 2.018, -5.678], [0.001, 6.024, -5.676], [0.009, 10.06, -5.671], [-4.021, 5.998, -5.679], [-4.016, 10.022, -5.663], [-4.013, 14.041, -5.679], [-2.007, 14.048, -4.257], [-6.021, 10.034, -4.257], [2.007, 6.021, -4.257], [-2.007, 2.007, -4.257], [-2.007, 6.021, -4.257], [-2.007, 10.034, -4.257], [-6.021, 8.028, -2.838], [2.007, 4.014, -2.838], [2.007, 8.028, -2.838], [-2.007, 4.014, -2.838], [-2.007, 8.028, -2.838], [-2.007, 12.041, -2.838], [-4.014, 4.014, -1.419], [-4.014, 8.028, -1.419], [-4.014, 12.041, -1.419], [0.0, 0.0, -1.419], [0.0, 4.014, -1.419], [0.0, 8.028, -1.419], [-4.014, 6.021, 0.0], [-4.014, 10.034, 0.0], [-4.014, 14.048, 0.0], [0.0, 2.007, 0.0], [0.0, 6.021, 0.0], [0.0, 10.034, 0.0], [2.007, 10.034, 1.419], [-2.007, 6.021, 1.419], [-2.007, 10.034, 1.419], [-6.021, 6.021, 1.419], [-6.021, 10.034, 1.419], [2.007, 6.021, 1.419], [-2.007, 4.014, 2.838], [-2.007, 8.028, 2.838], [-2.007, 12.041, 2.838], [-6.021, 8.028, 2.838], [2.007, 4.014, 2.838], [2.007, 8.028, 2.838], [0.0, 0.0, 4.257], [0.0, 4.014, 4.257], [0.0, 8.028, 4.257], [-4.014, 4.014, 4.257], [-4.014, 8.028, 4.257], [-4.014, 12.041, 4.257], [-0.008, 2.013, 5.711], [0.056, 6.032, 5.652], [-0.088, 10.042, 5.664], [-3.974, 5.998, 5.664], [-4.071, 10.033, 5.72], [-3.984, 14.05, 5.663], [-2.087, 2.104, 7.026], [-1.938, 6.027, 7.044], [2.052, 6.067, 7.076], [-1.974, 13.924, 7.065], [-2.07, 9.959, 7.148], [-6.058, 10.088, 7.207], [1.955, 8.149, 8.468], [-5.994, 7.887, 8.477], [-2.231, 7.907, 8.554], [-1.859, 4.076, 8.542], [2.029, 4.169, 8.583], [-1.96, 11.955, 8.576], [-0.133, 8.039, 9.709], [-3.903, 4.166, 9.953], [-3.97, 12.195, 10.042], [-4.261, 7.431, 10.305], [0.287, 4.653, 10.37], [-1.234, 1.943, 10.333], [-3.313, 15.374, 10.427], [-4.208, 5.637, 11.169], [-3.423, 13.644, 11.24], [0.309, 2.927, 11.28], [-2.815, 2.901, 11.158], [3.215, 8.149, 11.356], [-4.542, 11.011, 11.383], [-1.145, 5.482, 11.434], [-0.006, 8.192, 11.521], [1.614, 5.503, 11.493], [-5.92, 8.091, 11.488], [-3.039, 8.192, 11.523], [-1.617, 10.927, 11.588], [-1.593, 9.203, 12.379], [-4.636, 9.317, 12.581], [3.038, 6.349, 12.548], [-2.677, 6.272, 12.564], [1.595, 9.187, 12.534], [1.883, 3.555, 12.591], [-5.844, 6.309, 12.747], [0.018, 11.755, 12.659], [0.588, 1.201, 12.647], [-1.299, 3.704, 12.653], [0.177, 6.456, 12.827], [-3.118, 11.897, 12.751], [-0.039, 9.984, 13.914], [-3.406, 15.385, 13.923], [-4.822, 12.758, 13.943], [-3.013, 9.936, 13.842], [-4.333, 7.307, 13.793], [-1.414, 7.424, 13.987], [0.299, 4.568, 13.857], [1.724, 7.427, 13.897], [-0.966, 1.896, 13.989], [-2.721, 4.787, 14.06], [-6.056, 10.011, 14.131], [-1.498, 12.591, 14.018], [-1.084, 5.592, 15.241], [0.342, 2.993, 15.301], [-5.827, 8.127, 15.191], [-4.344, 5.732, 15.322], [-2.514, 2.964, 15.115], [3.009, 8.204, 15.378], [-3.145, 13.574, 15.192], [-1.707, 10.895, 15.244], [0.198, 8.151, 15.238], [1.636, 5.634, 15.235], [-4.421, 10.975, 15.168], [-3.065, 8.224, 15.266], [0.134, 6.546, 16.725], [-6.084, 11.836, 16.473], [-4.536, 9.272, 16.618], [-2.75, 6.406, 16.523], [-1.187, 3.886, 16.645], [-7.432, 9.121, 16.427], [-5.887, 6.578, 16.687], [-0.101, 11.837, 16.432], [1.47, 9.324, 16.571], [-4.742, 14.413, 16.502], [-3.182, 11.885, 16.652], [-1.411, 9.156, 16.447], [-2.831, 4.722, 17.994], [-0.913, 2.021, 17.803], [-7.517, 7.502, 17.929], [-1.592, 12.774, 17.782], [-0.161, 10.226, 17.916], [1.77, 7.493, 17.752], [-4.854, 12.778, 17.972], [-2.89, 10.067, 17.896], [-1.536, 7.521, 17.846], [0.451, 4.71, 17.884], [-6.209, 10.139, 17.875], [-4.242, 7.474, 17.801], [-1.233, 5.68, 19.075], [0.307, 3.101, 19.274], [-5.914, 8.33, 19.122], [-4.367, 5.779, 19.245], [-2.535, 2.94, 19.145], [3.031, 8.437, 19.289], [-3.215, 13.684, 19.07], [-1.684, 11.156, 19.286], [0.101, 8.372, 19.072], [1.688, 5.827, 19.243], [-4.57, 10.947, 19.093], [-3.021, 8.469, 19.303], [-0.112, 11.958, 20.443], [1.394, 9.374, 20.56], [-4.733, 14.588, 20.458], [-3.356, 12.068, 20.527], [-1.362, 9.288, 20.472], [0.013, 6.698, 20.476], [-6.062, 12.009, 20.426], [-4.726, 9.331, 20.603], [-2.728, 6.681, 20.418], [-1.27, 4.021, 20.607], [-7.402, 9.383, 20.47], [-5.985, 6.644, 20.582]]}}, {"contact_face": "(111)", "contact_strains_percent": [5.1, 1.1], "area_angstrom2": 80.6, "formula": "Al47As40N54Nb45", "electron_barrier_eV": 0.9, "hole_barrier_eV": 1.09, "interface_energy_J_per_m2": 0.74, "k_mesh": [6, 2, 1], "largest_force_eV_per_angstrom": 0.108, "relaxation_settled": true, "thickest_mixed_layer_angstrom": 0.0, "contact_atoms": 99, "contact_atoms_over_3.6_angstrom_from_the_semiconductors": 58, "structure_from_the_learned_potential": {"lattice_angstrom": [[4.014, 4.014, 0.0], [-12.041, 8.028, 0.0], [1.932, 1.536, 37.98]], "species": ["N", "N", "N", "N", "N", "N", "N", "N", "N", "Nb", "Nb", "Nb", "Nb", "Nb", "Nb", "Nb", "Nb", "Nb", "N", "N", "N", "N", "N", "N", "N", "N", "N", "Al", "Al", "Al", "Al", "Al", "Al", "As", "As", "As", "As", "As", "Al", "Al", "Al", "Al", "Al", "As", "As", "As", "As", "As", "Al", "Al", "Al", "Al", "Al", "As", "As", "As", "As", "As", "Al", "Al", "Al", "Al", "Al", "As", "As", "As", "As", "As", "Al", "Al", "Al", "Al", "Al", "As", "As", "As", "As", "As", "Al", "Al", "Al", "Al", "Al", "As", "As", "As", "As", "As", "Al", "Al", "Al", "Al", "Al", "As", "As", "As", "As", "As", "Al", "Al", "Al", "Al", "Al", "As", "As", "As", "As", "As", "Al", "Al", "Al", "Al", "Al", "Al", "N", "N", "N", "N", "N", "N", "N", "N", "N", "Nb", "Nb", "Nb", "Nb", "Nb", "Nb", "Nb", "Nb", "Nb", "N", "N", "N", "N", "N", "N", "N", "N", "N", "Nb", "Nb", "Nb", "Nb", "Nb", "Nb", "Nb", "Nb", "Nb", "N", "N", "N", "N", "N", "N", "N", "N", "N", "Nb", "Nb", "Nb", "Nb", "Nb", "Nb", "Nb", "Nb", "Nb", "N", "N", "N", "N", "N", "N", "N", "N", "N", "Nb", "Nb", "Nb", "Nb", "Nb", "Nb", "Nb", "Nb", "Nb"], "cartesian_positions_angstrom": [[-3.47, 3.728, -14.042], [-7.974, 8.086, -13.891], [1.804, 2.274, -13.886], [-2.557, 6.752, -13.942], [-1.187, 1.483, -13.825], [-0.499, 4.384, -13.798], [-5.541, 5.912, -13.761], [-4.793, 9.205, -13.8], [-6.925, 11.332, -13.862], [1.419, 4.126, -12.76], [-6.984, 4.644, -12.832], [-0.665, 6.328, -12.739], [-6.141, 7.767, -12.676], [-1.974, 3.076, -12.589], [-9.086, 6.963, -12.382], [-8.29, 9.92, -12.678], [0.284, 0.688, -12.492], [-3.998, 5.127, -12.452], [-9.776, 8.71, -11.582], [-5.379, 3.977, -11.57], [3.018, 3.465, -11.456], [-6.478, 9.638, -11.483], [-2.071, 5.114, -11.462], [-7.344, 6.396, -11.441], [-4.375, 6.881, -11.239], [0.846, 5.667, -11.208], [-0.119, 2.624, -11.054], [-2.576, 6.813, -10.566], [-0.52, 4.501, -10.453], [1.825, 2.205, -10.403], [-5.922, 6.282, -10.165], [-1.716, 1.885, -9.934], [-6.25, 9.994, -9.704], [-10.124, 8.163, -8.619], [-6.077, 4.188, -8.61], [2.034, 3.893, -8.52], [-1.872, 3.916, -8.483], [-6.075, 8.007, -8.41], [-4.022, 4.038, -7.214], [-12.028, 7.99, -7.09], [-8.153, 8.024, -7.105], [-4.002, 8.081, -7.081], [0.069, 3.968, -7.023], [0.011, 1.957, -5.648], [-8.044, 6.042, -5.663], [-8.035, 10.013, -5.672], [0.007, 6.054, -5.723], [-4.001, 6.018, -5.724], [-6.021, 10.034, -4.257], [-2.007, 6.021, -4.257], [-6.021, 6.021, -4.257], [-10.034, 10.034, -4.257], [-2.007, 2.007, -4.257], [-10.034, 8.028, -2.838], [-2.007, 8.028, -2.838], [-6.021, 8.028, -2.838], [2.007, 4.014, -2.838], [-2.007, 4.014, -2.838], [-4.014, 8.028, -1.419], [0.0, 4.014, -1.419], [-4.014, 4.014, -1.419], [-8.028, 8.028, -1.419], [4.014, 4.014, -1.419], [-8.028, 6.021, 0.0], [0.0, 6.021, 0.0], [-4.014, 6.021, 0.0], [-8.028, 10.034, 0.0], [0.0, 2.007, 0.0], [-2.007, 6.021, 1.419], [2.007, 2.007, 1.419], [-2.007, 2.007, 1.419], [-6.021, 6.021, 1.419], [-6.021, 10.034, 1.419], [-2.007, 8.028, 2.838], [2.007, 4.014, 2.838], [-2.007, 4.014, 2.838], [-6.021, 8.028, 2.838], [-10.034, 8.028, 2.838], [0.0, 4.014, 4.257], [-8.028, 8.028, 4.257], [4.014, 4.014, 4.257], [-4.014, 4.014, 4.257], [-4.014, 8.028, 4.257], [-0.013, 6.028, 5.679], [-8.012, 10.03, 5.675], [0.013, 2.007, 5.664], [-4.028, 6.017, 5.691], [-8.027, 6.021, 5.701], [-1.999, 2.006, 7.059], [2.022, 2.027, 7.074], [-2.022, 6.023, 7.103], [-6.027, 10.025, 7.117], [-6.024, 6.009, 7.131], [-1.952, 3.991, 8.485], [-10.07, 8.057, 8.492], [2.031, 4.034, 8.498], [-2.036, 8.01, 8.578], [-6.022, 8.016, 8.576], [-3.957, 3.938, 9.866], [-8.096, 8.028, 9.906], [0.052, 3.977, 9.93], [-0.005, 0.127, 9.945], [-4.036, 8.041, 10.051], [-8.036, 10.084, 11.244], [-3.931, 5.892, 11.315], [0.096, 5.982, 11.365], [-8.186, 6.09, 11.432], [-0.138, 2.083, 11.475], [2.034, 2.183, 12.59], [-1.918, 5.775, 12.778], [-6.261, 9.969, 12.942], [-2.274, 2.284, 13.224], [-4.548, 4.608, 13.313], [-6.836, 6.661, 13.412], [-2.672, 4.18, 13.906], [-1.679, 7.234, 14.037], [-6.902, 8.465, 14.068], [-10.378, 7.372, 14.228], [-5.143, 6.156, 14.307], [2.449, 2.588, 14.322], [0.46, 5.039, 14.355], [-8.03, 5.451, 14.401], [-0.807, 1.838, 14.436], [-5.177, 8.105, 15.304], [-0.789, 3.746, 15.345], [2.167, 4.354, 15.365], [1.08, 1.157, 15.446], [-3.089, 6.026, 15.439], [-7.671, 10.333, 15.42], [-6.373, 4.758, 15.588], [-8.72, 7.071, 15.63], [-0.227, 6.643, 15.629], [0.77, 3.069, 16.599], [-5.991, 9.622, 16.666], [-9.067, 8.944, 16.666], [-1.516, 5.216, 16.73], [-4.476, 4.583, 16.66], [-6.761, 6.662, 16.717], [-2.418, 2.129, 16.815], [3.759, 3.902, 16.761], [-3.793, 7.487, 16.865], [-7.378, 8.299, 17.997], [-4.149, 9.392, 17.866], [2.371, 2.568, 17.966], [-10.414, 7.54, 17.753], [0.278, 4.735, 17.993], [-0.523, 1.784, 17.863], [-1.869, 7.144, 17.826], [-2.98, 3.91, 17.982], [-5.109, 6.139, 18.1], [-5.508, 8.06, 19.177], [-6.536, 4.72, 19.234], [-7.723, 10.237, 19.045], [-8.789, 7.003, 19.216], [2.178, 4.442, 19.173], [1.153, 1.127, 19.22], [-0.163, 6.595, 19.182], [-1.197, 3.382, 19.214], [-3.132, 5.788, 19.159], [-8.968, 8.891, 20.366], [-6.153, 9.728, 20.495], [0.737, 3.056, 20.262], [3.835, 3.779, 20.505], [-1.344, 5.245, 20.37], [-2.503, 2.034, 20.532], [-3.846, 7.371, 20.494], [-4.611, 4.468, 20.314], [-6.861, 6.635, 20.278], [-7.304, 8.253, 21.719], [-4.226, 9.29, 21.612], [2.368, 2.501, 21.67], [-10.327, 7.58, 21.668], [0.195, 4.588, 21.733], [-0.544, 1.68, 21.596], [-1.948, 7.086, 21.624], [-2.824, 3.966, 21.598], [-5.258, 6.057, 21.66], [1.108, 1.167, 23.041], [-7.765, 10.193, 22.758], [-1.159, 3.316, 23.002], [2.093, 4.402, 22.801], [-3.4, 5.725, 22.866], [-0.11, 6.543, 22.784], [-5.4, 7.871, 22.931], [-6.504, 4.841, 23.022], [-8.658, 6.957, 23.039]]}, "structure_relaxed_in_r2scan": {"lattice_angstrom": [[4.014, 4.014, 0.0], [-12.041, 8.028, 0.0], [1.964, 1.432, 37.945]], "species": ["N", "N", "N", "N", "N", "N", "N", "N", "N", "Nb", "Nb", "Nb", "Nb", "Nb", "Nb", "Nb", "Nb", "Nb", "N", "N", "N", "N", "N", "N", "N", "N", "N", "Al", "Al", "Al", "Al", "Al", "Al", "As", "As", "As", "As", "As", "Al", "Al", "Al", "Al", "Al", "As", "As", "As", "As", "As", "Al", "Al", "Al", "Al", "Al", "As", "As", "As", "As", "As", "Al", "Al", "Al", "Al", "Al", "As", "As", "As", "As", "As", "Al", "Al", "Al", "Al", "Al", "As", "As", "As", "As", "As", "Al", "Al", "Al", "Al", "Al", "As", "As", "As", "As", "As", "Al", "Al", "Al", "Al", "Al", "As", "As", "As", "As", "As", "Al", "Al", "Al", "Al", "Al", "As", "As", "As", "As", "As", "Al", "Al", "Al", "Al", "Al", "Al", "N", "N", "N", "N", "N", "N", "N", "N", "N", "Nb", "Nb", "Nb", "Nb", "Nb", "Nb", "Nb", "Nb", "Nb", "N", "N", "N", "N", "N", "N", "N", "N", "N", "Nb", "Nb", "Nb", "Nb", "Nb", "Nb", "Nb", "Nb", "Nb", "N", "N", "N", "N", "N", "N", "N", "N", "N", "Nb", "Nb", "Nb", "Nb", "Nb", "Nb", "Nb", "Nb", "Nb", "N", "N", "N", "N", "N", "N", "N", "N", "N", "Nb", "Nb", "Nb", "Nb", "Nb", "Nb", "Nb", "Nb", "Nb"], "cartesian_positions_angstrom": [[-3.505, 3.868, -14.033], [-8.122, 8.073, -13.88], [1.671, 2.232, -13.828], [-2.546, 6.875, -13.929], [-1.275, 1.59, -13.746], [-0.488, 4.447, -13.795], [-5.547, 6.076, -13.741], [-4.89, 9.145, -13.785], [-6.985, 11.333, -13.812], [1.405, 4.122, -12.803], [-7.02, 4.76, -12.882], [-0.689, 6.438, -12.752], [-6.328, 7.864, -12.609], [-2.071, 3.199, -12.559], [-9.164, 7.057, -12.351], [-8.434, 9.948, -12.761], [0.244, 0.723, -12.546], [-4.032, 5.182, -12.424], [-9.851, 8.737, -11.513], [-5.43, 4.063, -11.54], [2.967, 3.533, -11.456], [-6.545, 9.658, -11.488], [-2.091, 5.19, -11.432], [-7.394, 6.436, -11.39], [-4.405, 6.917, -11.202], [0.845, 5.724, -11.249], [-0.112, 2.682, -11.018], [-2.617, 6.891, -10.559], [-0.535, 4.553, -10.471], [1.794, 2.24, -10.373], [-5.928, 6.283, -10.166], [-1.684, 1.885, -9.982], [-6.25, 9.998, -9.712], [-10.114, 8.161, -8.594], [-6.08, 4.205, -8.586], [2.038, 3.931, -8.522], [-1.858, 3.894, -8.486], [-6.075, 8.012, -8.41], [-4.008, 4.035, -7.216], [-12.02, 7.999, -7.079], [-8.144, 8.03, -7.093], [-4.005, 8.082, -7.073], [0.067, 3.98, -7.028], [0.013, 1.97, -5.641], [-8.044, 6.046, -5.651], [-8.039, 10.021, -5.66], [0.006, 6.058, -5.712], [-4.004, 6.015, -5.718], [-6.021, 10.034, -4.257], [-2.007, 6.021, -4.257], [-6.021, 6.021, -4.257], [-10.034, 10.034, -4.257], [-2.007, 2.007, -4.257], [-10.034, 8.028, -2.838], [-2.007, 8.028, -2.838], [-6.021, 8.028, -2.838], [2.007, 4.014, -2.838], [-2.007, 4.014, -2.838], [-4.014, 8.028, -1.419], [0.0, 4.014, -1.419], [-4.014, 4.014, -1.419], [-8.028, 8.028, -1.419], [4.014, 4.014, -1.419], [-8.028, 6.021, 0.0], [0.0, 6.021, 0.0], [-4.014, 6.021, 0.0], [-8.028, 10.034, 0.0], [0.0, 2.007, 0.0], [-2.007, 6.021, 1.419], [2.007, 2.007, 1.419], [-2.007, 2.007, 1.419], [-6.021, 6.021, 1.419], [-6.021, 10.034, 1.419], [-2.007, 8.028, 2.838], [2.007, 4.014, 2.838], [-2.007, 4.014, 2.838], [-6.021, 8.028, 2.838], [-10.034, 8.028, 2.838], [0.0, 4.014, 4.257], [-8.028, 8.028, 4.257], [4.014, 4.014, 4.257], [-4.014, 4.014, 4.257], [-4.014, 8.028, 4.257], [-0.014, 6.028, 5.675], [-8.017, 10.029, 5.673], [0.011, 2.008, 5.656], [-4.03, 6.018, 5.687], [-8.03, 6.021, 5.695], [-1.998, 2.007, 7.055], [2.014, 2.018, 7.077], [-2.022, 6.029, 7.103], [-6.028, 10.02, 7.12], [-6.028, 6.016, 7.131], [-1.954, 3.994, 8.472], [-10.079, 8.049, 8.49], [2.016, 4.032, 8.483], [-2.044, 8.019, 8.566], [-6.021, 8.016, 8.578], [-3.963, 3.957, 9.852], [-8.1, 8.027, 9.906], [0.042, 3.97, 9.924], [-0.026, 0.109, 9.938], [-4.036, 8.044, 10.058], [-8.062, 10.075, 11.254], [-3.907, 5.894, 11.306], [0.078, 5.998, 11.334], [-8.205, 6.094, 11.426], [-0.142, 2.068, 11.459], [2.01, 2.122, 12.624], [-1.897, 5.809, 12.773], [-6.279, 9.967, 12.945], [-2.273, 2.235, 13.174], [-4.544, 4.639, 13.318], [-6.863, 6.65, 13.402], [-2.659, 4.196, 13.863], [-1.659, 7.26, 14.036], [-6.905, 8.454, 14.031], [-10.435, 7.364, 14.224], [-5.177, 6.157, 14.303], [2.424, 2.587, 14.336], [0.45, 5.032, 14.268], [-8.04, 5.43, 14.365], [-0.844, 1.836, 14.393], [-5.231, 8.132, 15.303], [-0.816, 3.831, 15.25], [2.224, 4.353, 15.383], [0.977, 1.129, 15.452], [-3.071, 6.003, 15.429], [-7.722, 10.338, 15.414], [-6.404, 4.762, 15.611], [-8.739, 6.995, 15.689], [-0.237, 6.572, 15.612], [0.662, 3.116, 16.569], [-6.099, 9.534, 16.664], [-9.136, 8.88, 16.653], [-1.542, 5.195, 16.743], [-4.437, 4.522, 16.564], [-6.815, 6.615, 16.737], [-2.464, 2.101, 16.787], [3.691, 3.807, 16.799], [-3.839, 7.463, 16.804], [-7.422, 8.285, 18.112], [-4.224, 9.332, 17.819], [2.2, 2.548, 18.008], [-10.484, 7.441, 17.727], [0.213, 4.784, 18.026], [-0.545, 1.684, 17.84], [-1.962, 7.14, 17.802], [-2.944, 3.928, 17.988], [-5.084, 6.015, 18.076], [-5.525, 7.92, 19.208], [-6.569, 4.707, 19.198], [-7.829, 10.223, 19.116], [-8.894, 6.87, 19.178], [2.1, 4.433, 19.174], [1.081, 1.018, 19.201], [-0.188, 6.658, 19.141], [-1.165, 3.297, 19.186], [-3.125, 5.806, 19.137], [-9.039, 8.728, 20.286], [-6.221, 9.621, 20.533], [0.762, 2.939, 20.231], [3.76, 3.805, 20.555], [-1.31, 5.194, 20.31], [-2.561, 2.071, 20.53], [-3.798, 7.333, 20.558], [-4.617, 4.514, 20.264], [-6.988, 6.592, 20.204], [-7.406, 8.12, 21.715], [-4.274, 9.208, 21.649], [2.328, 2.352, 21.636], [-10.405, 7.504, 21.628], [0.211, 4.555, 21.689], [-0.629, 1.692, 21.621], [-1.865, 7.053, 21.573], [-2.801, 3.999, 21.588], [-5.331, 6.051, 21.605], [1.033, 1.114, 23.043], [-7.794, 10.08, 22.664], [-1.158, 3.366, 23.03], [2.094, 4.267, 22.717], [-3.38, 5.786, 22.754], [-0.042, 6.522, 22.721], [-5.494, 7.774, 22.906], [-6.42, 4.706, 22.964], [-8.749, 6.892, 23.051]]}}], "notes_on_the_results": {"notes": ["at this strain the contact's ideal crystal is unstable, and distorts in the cell as it does in the bulk; the interface energy is rough, since a thin film needn't distort just as that bulk does, and each 0.03 eV an atom between them is worth about 0.3 J/m², or 42% of the interface energy", "the search could add or remove atoms at the chemical potentials given, as if from a reservoir, and the interface energy includes what that gained; had the two crystals been their only source, with pure elements left over, the same cells would give 2.14 J/m², or less if those elements reacted in turn"]}, "run_times": ["structure search with the learned potential PET-MAD, 7 runs (106 to 236 atoms): 495 to 1,661 s each on 16 vCPUs (AMD EPYC).", "r²SCAN relaxation in our DFT code, 2 runs (186 to 236 atoms): 679 to 867 s each on 16 vCPUs (AMD EPYC).", "r²SCAN single point in our DFT code (236 atoms): 696 s on 60 vCPUs (AMD EPYC).", "r²SCAN single point in our DFT code (186 atoms): 729 s on 16 vCPUs (Intel Xeon).", "r²SCAN single points of the bulk references in our DFT code (2 atoms): 8 s on 16 vCPUs (Intel Xeon).", "relaxation of the strained bulk contact with the learned potential PET-MAD, 2 runs (2 atoms): 18 to 19 s each on 4 vCPUs (AMD EPYC).", "relaxations of a shaken bulk supercell with the learned potential PET-MAD, 2 runs (72 to 96 atoms): 56 to 71 s each on 16 vCPUs (AMD EPYC, Intel Xeon).", "r²SCAN relaxation of a bulk supercell of the contact in our DFT code, 2 runs (72 to 96 atoms): 208 to 1,241 s each on 16 vCPUs (Intel Xeon).", "r²SCAN single point of a bulk supercell of the contact in our DFT code, 4 runs (72 to 96 atoms): 20 to 162 s each on 16 vCPUs (AMD EPYC, Intel Xeon)."]}